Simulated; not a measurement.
{"formula": "SrCaSn", "space_group": "Pnma", "property": "surface energy and band edges", "of": {"face": "(1 0 1)", "termination": "SrSn, with Sr at 0.28 Å beneath it as cut"}, "method": {"name": "r²SCAN on a slab, with HSE06 for the band edges that are marked so", "program": "dft", "known_error": "In our tests on ten faces, ionisation energies were on average 0.4 eV off in HSE06 and 0.8 in r²SCAN, and up to 1.1 and 1.7 too low (MgO), and seven faces' affinities 0.3 and 0.4 eV off on average, and up to 0.9 and 1.2; the surface energy is untested."}, "notes": ["The band edges are the crystal's own, and leave out the face's states in the gap.", "The cut breaks 9.1 Sr–Ca (3.95 to 3.98 Å), 9.1 Sr–Sn (3.47 to 3.61 Å) and 3.0 Ca–Sn (3.23 Å) bonds per nm², for the two new faces together.", "The Sr–Ca pairs were taken for bonds by their distances alone. Here those atoms are at most weakly bonded to each other, so those pairs are better read as contacts.", "The slab is bare and stoichiometric. A learned potential (PET-OMat) chose its cut and starting positions, from which r²SCAN relaxed it, with its middle held. A reconstruction may have been missed.", "The values leave out spin–orbit coupling."], "structure": {"cell": {"a": 8.455, "b": 5.17, "c": 9.609}, "sites": [["Sr", "4c", 0.0211, 0.25, 0.1821], ["Ca", "4c", 0.1488, 0.25, 0.5714], ["Sn", "4c", 0.2652, 0.25, 0.8916]], "relaxed_in": "r²SCAN", "starting_structure": "a measured one from the Crystallography Open Database", "slab": {"atoms": 36, "thickness_A": 19.0, "surface_cell": {"a": 5.17, "b": 12.8, "gamma": 90.0}}}, "values": {"surface_energy_J_per_m2": 0.7, "ionisation_energy_eV": 3.07, "electron_affinity_eV": 2.47, "ionisation_energy_hse06_eV": 3.12, "electron_affinity_hse06_eV": 2.45, "gap_at_face_eV": 0.48, "filled_surface_states_above_valence_top_eV": 0.11, "tensile_surface_stress_averaged_over_directions_N_per_m": 0.0, "outer_atoms_move_out_from_slab_middle_A": {"Sr": 0.12, "Sn": -0.18}}, "ground_state": {"method": "r²SCAN", "program": "dft", "energy_above_hull_meV_per_atom": 0, "magnetic_order": "none"}, "notes_on_the_results": {"notes": ["The remaining notes are on the crystal's structure and ground state.", "At its size, the gap in r²SCAN is typically 20 to 40% too narrow, by our tests, and can be under half the real one."]}, "run_times": {"this_property": ["The learned potential PET-OMat, first guess at the structure, which DFT may not use (12 atoms): 9 s on 4 vCPUs (Intel Xeon).", "The learned potential PET-OMat, screening and relaxations of candidate slabs, 3 runs (at most 128 atoms): from 24 s (1 face) to 2.4 min (13 faces) on 16 vCPUs, summing to 3.5 min.", "r²SCAN relaxation in a fixed cell (24 atoms, 15 k-points, cell with vacuum, 5 steps): 4 s on one H100 GPU.", "r²SCAN relaxation in a fixed cell, 4 runs (cell with vacuum): from 25 s (24 atoms, 10 k-points, 5 steps) to 53 s (36 atoms, 10 k-points, 6 steps) on 16 vCPUs (AMD EPYC), summing to 2.5 min.", "r²SCAN relaxation in a fixed cell (24 atoms, 15 k-points, cell with vacuum, 5 steps): 82 s on 4 vCPUs (AMD EPYC 9R45).", "r²SCAN single point, 8 runs: from 19 s (12 atoms, 108 k-points) to 97 s (24 atoms, 24 k-points, cell with vacuum) on 4 vCPUs, summing to 6.2 min.", "r²SCAN single point, 4 runs (cell with vacuum): from 20 s (24 atoms, 18 k-points) to 50 s (36 atoms, 24 k-points) on 16 vCPUs (AMD EPYC), summing to 2.1 min.", "r²SCAN single point with band energies, 3 runs (36 atoms, cell with vacuum): from 40 s (18 k-points, bands at 18 k-points) to 94 s (24 k-points, bands at 22 k-points) on 16 vCPUs (AMD EPYC), summing to 3.1 min.", "r²SCAN single point with band energies (12 atoms, 54 k-points, bands at 1 k-point): 16 s on 4 vCPUs (AMD EPYC).", "HSE06 single point with band energies (12 atoms, 54 k-points, bands at 4 k-points): 27 s on 32 vCPUs (AMD EPYC).", "HSE06 single point, 3 runs (24 atoms, 8 k-points, cell with vacuum): 10 to 15 min each on 16 vCPUs (AMD EPYC), summing to 37 min.", "Together these used 14 vCPU-hours and 4 s of an H100.", "These runs were for 3 cuts of its faces together."]}}